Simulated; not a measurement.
{"step": "Al(N(CH3)2)Cl2* → Al(N(CH3)2)Cl* + Cl*", "face": "Al₃Sc(111)", "about": "Part of a network of reactions for the thermal atomic layer deposition of Al3Sc on itself. The slab was cut from the crystal at rev-vdW-DF2's lattice (a = 4.094 Å), and is 7.3 Å thick, with its lowest 50% of atoms held and Al and Sc outermost. In rev-vdW-DF2 it had the lowest surface energy of 9 endings of 5 low-index faces that aren't polar, each in its smallest cell, at chemical potentials midway between those of the film's equilibria with its two neighbouring solids. In rev-vdW-DF2's tests of this slab with Cl, CO and an adatom, a finer k-mesh than the energies' moved an energy of adsorption by up to 0.03 eV (2.3%), a wider cell (where the site was the same) by 0.04 eV (2.8%), and more held layers by 0.11 eV (7.6%), where the percentages are of those energies' mean size.", "method": "Plane-wave PAW DFT in our DFT code. rev-vdW-DF2 made the structures and vibrations, from starts that learned potentials proposed, and r²SCAN+rVV10, optB88-vdW and RPBE are single points on those structures. optB88-vdW is close kin to rev-vdW-DF2, so their agreement shows little, and RPBE has no dispersion, so it binds large fragments too weakly. A star marks what is adsorbed. Each fragment is alone in its cell on a clean face, where a film that grows is crowded and rough. Energies are electronic, with no zero-point energy unless they say so. The slab is Al48Sc16, with its lowest 32 atoms held, in a cell of 1.16 nm² by 25 Å, with a dipole correction. Its k-mesh is 2×2 shifted for structures and 3×3 shifted for energies, which are extrapolated from a Gaussian smearing of 0.2 eV. Each energy had a search for lower electronic states. rev-vdW-DF2's also tested for a magnet, and the other methods have spin only where it found one. Wavenumbers are with the slab held still, so by the reduced mass the stretch of a bond to one of its atoms is too low, by up to about half where that atom is much the lighter. Reactants and products are each at their lowest found, and apart, from runs that aren't among those timed here. Free molecules and solids were relaxed in rev-vdW-DF2 too, in cells and meshes of their own, and each method has one cutoff for them and the slab. Atoms count as bonded within 1.22 times the sum of their covalent radii plus 0.1 Å, and hollows of different stacking aren't told apart.", "search": "The learned potential PET-MAD began 18 scans and 40 guesses with the bonds half made, and refined the lowest, which it also tried at 24 other places. Another learned potential climbed from 32 copies of the lowest tops. DFT tried 4 of the lowest paths, and a lower one may exist. Moves between sites and conformers are taken to be faster than the step. One calculator jumped between all these structures, which is the likely cause of any warning on its trajectory's energy.", "known_errors": ["Against 15 barriers of small molecules on Ru, Rh, Ir and NiAl, derived from measurements (three are those of functionals that match molecular beams, one of them RPBE), the mean absolute error was 0.41 eV (46% of the mean size) in rev-vdW-DF2, 0.50 (55%) in r²SCAN+rVV10, 0.35 (39%) in optB88-vdW and 0.16 (18%) in RPBE. On average rev-vdW-DF2 put the 7 from the gas 0.56 eV (77%) too low, the 5 splittings on the surface 0.29 eV (31%) too low and the 3 recombinations 0.28 eV (22%) too high. In rev-vdW-DF2, 29 differences between them of over 0.2 eV (0.87 on average) were 58% off, and 86% had the right sign. So rev-vdW-DF2 missed our pass mark (0.2 eV and 25%, with differences under 50% off and 85% right in sign). RPBE met it. Trends between faces are barely tested. No measured case had a halogen, a precursor or a large ligand, or was on Mo or a silicide.", "In all 26 whole reactions that were checked against tabulated enthalpies (of metal halides, carbonyls and RuO₄), all four methods put the way from the gaseous precursor to the film too far uphill, by a mean 1.6 to 1.9 eV a molecule (47% to 57% of the mean size). Their spread doesn't show this error, and how it's shared among the steps is unknown.", "A random 162 steps were searched again on PET-MAD alone, about three times as hard and from another seed. In rev-vdW-DF2 its top was over 0.1 eV lower (about 14% of a typical barrier) in 24, and that much higher in 11. Only 10 of the lower ones were converged saddles that lead to the products, and those were at most 0.5 eV lower.", "As a test of the program alone, VASP made r²SCAN+rVV10 single points on the same structures for 1099 steps of smaller fragments without spin. Its barriers differed from our DFT code's by a mean 0.004 eV (0.6% of their mean size), and by at most 0.03."], "outcome": "The top is a saddle that was converged on DFT's forces, with a negative curvature along its mode. DFT relaxations from its two sides gave the structures before and after it. Those could stop at 0.05 eV/Å, so either may be a shelf and no true minimum.", "top_above_the_reactants_eV": {"rev-vdW-DF2": 0.3, "r²SCAN+rVV10": 0.37, "optB88-vdW": 0.33, "RPBE": 0.31, "range": "0.07 eV, 21% of their mean size (0.07 eV without RPBE)"}, "top_above_the_free_molecule_eV": {"rev-vdW-DF2": -1.74, "r²SCAN+rVV10": -1.76, "optB88-vdW": -1.78, "RPBE": -0.51, "range": "1.27 eV, 88% of their mean size (0.04 eV without RPBE)", "signs": "agree"}, "reaction_energy_eV": {"rev-vdW-DF2": -0.05, "r²SCAN+rVV10": -0.03, "optB88-vdW": -0.01, "RPBE": -0.1, "range": "0.09 eV, of values near zero (0.04 eV without RPBE)", "signs": "too near zero to tell"}, "rates": {"about": "By transition-state theory, at kT/h over the highest in free energy of the top and the two sides, with no tunnelling, diffusion or count of equivalent paths. Where two fragments meet, a constant is per site, and is to be multiplied by both coverages. The adsorbate's atoms vibrate harmonically on a rigid slab, with imaginary modes and those under 50 cm⁻¹ raised to that, which understates the entropy of what is loosely bound.", "°C": [200, 300, 400], "forward": {"rev-vdW-DF2_zero_point_change_to_the_top_eV": -0.04, "rev-vdW-DF2_prefactor_over_the_top_at_300_°C_per_s": "1.5e+13", "log10_rate_constant_per_s": {"rev-vdW-DF2": [10.4, 10.9, 11.3], "r²SCAN+rVV10": [9.6, 10.3, 10.7], "optB88-vdW": [10.0, 10.6, 11.0], "RPBE": [10.3, 10.8, 11.2], "range": [0.8, 0.6, 0.6], "range_without_RPBE": [0.8, 0.6, 0.6]}}, "backward": {"rev-vdW-DF2_zero_point_change_to_the_top_eV": 0.0, "rev-vdW-DF2_prefactor_over_the_top_at_300_°C_per_s": "2.0e+12", "log10_rate_constant_per_s": {"rev-vdW-DF2": [8.7, 9.3, 9.8], "r²SCAN+rVV10": [8.1, 8.9, 9.4], "optB88-vdW": [8.7, 9.4, 9.8], "RPBE": [8.0, 8.8, 9.3], "range": [0.7, 0.6, 0.5], "range_without_RPBE": [0.6, 0.5, 0.4]}}, "from_the_gas": {"about": "Of an ideal gas that is trapped at every collision, and then either leaves or takes this step, on 15 sites a nm².", "collisions_per_site_and_s_at_10_Pa": [6800.0, 6200.0, 5700.0], "log10_chance_per_collision": {"rev-vdW-DF2": [0.0, 0.0, 0.0], "r²SCAN+rVV10": [0.0, 0.0, 0.0], "optB88-vdW": [0.0, 0.0, 0.0], "RPBE": [-0.3, -0.8, -1.3], "range": [0.3, 0.8, 1.3], "range_without_RPBE": [0.0, 0.0, 0.0]}}}, "in_rev-vdW-DF2": {"apart": {"Al(N(CH3)2)Cl2*": "Al to 2 Al and 1 Sc; N to 1 Al; Cl to 1 Sc", "Al(N(CH3)2)Cl*": "Al to 2 Al and 1 Sc; N to 1 Sc", "Cl*": "Cl to 1 Al and 1 Sc"}, "along_the_path": {"before": {"eV_against_the_top_on_the_structures_mesh": -0.03, "parting_Al1–Cl12_Å": 2.34, "bonded": "Al to 2 Al and 1 Sc; N to 1 Sc; Cl to 1 Sc"}, "top": {"eV_against_the_top_on_the_structures_mesh": 0.0, "parting_Al1–Cl12_Å": 2.74, "bonded": "Al to 2 Al and 1 Sc; N to 1 Sc; Cl to 1 Al and 1 Sc"}, "after": {"eV_against_the_top_on_the_structures_mesh": -0.28, "parting_Al1–Cl12_Å": 3.95, "bonded": "Al to 2 Al and 1 Sc; N to 1 Sc; Cl to 1 Al and 1 Sc"}}, "at_the_top": {"bonds_to_the_slab_Å": {"Al1–Al(s)": [2.65, 2.75], "Al1–Sc(s)": [2.91], "N6–Sc(s)": [2.38], "Cl12–Sc(s)": [2.62], "Cl12–Al(s)": [2.67]}, "own_bonds_Å": {"Al1–N6": 1.89, "C2–N6": 1.48, "N6–C7": 1.48, "Al1–Cl11": 2.13, "Al1–Cl12": 2.74}, "bader_charge_e": -0.96, "bader_charges_e": {"Al1": 1.46, "C2": 0.3, "N6": -1.4, "C7": 0.29, "Cl11": -0.81, "Cl12": -0.79}, "work_function_eV": {"clean": 4.43, "with_it": 4.58}, "d_band_centre_of_the_bonded_atoms_when_clean_eV": 1.95, "largest_move_of_a_slab_atom_Å": 0.26, "wavenumbers_cm-1": "60i 45 64 69 78 82 111 152 156 163 196 244 260 274 338 418 486 564 897 1018 1074 1087 1125 1206 1385 1412 1416 1430 1434 1449 2880 2885 2930 2939 2977 2984", "structure_Å": "Al1 0.00 0.00 2.08; C2 -1.21 2.40 3.09; H3 -2.09 3.07 3.01; H4 -0.99 2.25 4.16; H5 -0.35 2.91 2.63; N6 -1.49 1.11 2.43; C7 -2.57 0.43 3.18; H8 -2.30 0.33 4.25; H9 -3.51 1.01 3.10; H10 -2.75 -0.58 2.78; Cl11 0.60 -1.19 3.75; Cl12 2.37 1.38 2.07; Sc(s) -1.79 1.08 0.07; Al(s) 1.02 1.10 -0.22; Al(s) -0.36 -1.49 -0.07; Sc(s) 3.92 1.09 -0.03"}}, "notes": ["No barrier was sought between the gas and its adsorbed state."], "run_times": ["a search for a fragment's poses with the learned potential PET-MAD (76 atoms): 596 s on 16 vCPUs (AMD EPYC).", "a search for a step's saddles with the learned potential PET-MAD (76 atoms): 842 s on 16 vCPUs (AMD EPYC).", "rev-vdW-DF2 search for a saddle and its ends in our DFT code, with the learned potential PET-MAD choosing the steps, 2 runs (76 atoms): 183 to 1,003 s each on 16 vCPUs (AMD EPYC).", "rev-vdW-DF2 relaxation of a slab in our DFT code (64 atoms): 17 s on 16 vCPUs (AMD EPYC).", "rev-vdW-DF2 single point on a slab in our DFT code, with a search for lower electronic states, 3 runs (64 to 76 atoms): 14 to 189 s each on 16 vCPUs (AMD EPYC).", "r²SCAN+rVV10 single point on a slab in our DFT code, with a search for lower electronic states, 2 runs (64 to 76 atoms): 59 to 103 s each on 16 vCPUs (AMD EPYC).", "optB88-vdW single point on a slab in our DFT code, with a search for lower electronic states, 2 runs (64 to 76 atoms): 23 to 33 s each on 16 vCPUs (AMD EPYC).", "RPBE single point on a slab in our DFT code, with a search for lower electronic states, 2 runs (64 to 76 atoms): 12 to 18 s each on 16 vCPUs (AMD EPYC).", "searches for saddles and their ends with a learned potential, and not DFT (76 atoms): 22 s on one shared H100.", "rev-vdW-DF2 force constants of an adsorbate by finite differences in our DFT code, 2 runs (76 atoms): 567 to 627 s each on 16 vCPUs (AMD EPYC)."]}